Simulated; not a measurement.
{"formula": "V2PdPt9", "space_group": "P4/mmm", "property": "plasma frequency and Fermi velocity", "method": {"name": "r²SCAN", "program": "The DFT code and BoltzTraP2 26.3.1", "known_error": "In our tests on 28 metals, its plasma frequencies missed the measured ones by 13% in the median and were mostly too high, most of all in the magnets Fe and FeSn, at 1.7 and 2.6 times the measured."}, "notes": ["BoltzTraP2 interpolated the bands from 760 irreducible k-points. The sums over the Fermi surface are at 300 K, without spin–orbit coupling. The plasma frequency is Drude's, unscreened. All electrons are taken to have one mean free path λ, which isn't calculated. Correlations that make electrons heavier are left out.", "These are the figures of the magnetic order that is given, and can change much with that order.", "The remaining notes are on the crystal's structure and ground state.", "r²SCAN can give a metal moments that are too large, or that the real one lacks, and can choose the wrong order."], "values": {"plasma_frequency_eV": 4.13, "rms_fermi_velocity_1e5_m_per_s": 3.22, "resistivity_times_mean_free_path_1e-16_ohm_m2": 10.1, "lowest_plasma_frequency_eV": 2.37, "highest_plasma_frequency_eV": 4.77, "resistivity_times_mean_free_path_along_best_axis_1e-16_ohm_m2": 7.8, "resistivity_times_mean_free_path_along_worst_axis_1e-16_ohm_m2": 25.5}, "structure": {"cell": {"a": 3.892, "c": 11.783}, "sites": [["V", "2g", 0, 0, 0.3274], ["Pd", "1a", 0, 0, 0], ["Pt", "1c", 0.5, 0.5, 0], ["Pt", "2e", 0, 0.5, 0.5], ["Pt", "2h", 0.5, 0.5, 0.337], ["Pt", "4i", 0, 0.5, 0.1735]], "relaxed_in": "r²SCAN", "starting_structure": "a calculated one from the Alexandria database"}, "ground_state": {"method": "r²SCAN", "program": "dft", "energy_above_hull_meV_per_atom": 0, "magnetic_order": "antiferromagnetic"}, "notes_on_the_results": {"notes": ["The plasma frequency is 4.77 eV in the ab plane and 2.37 along c, with a root mean square of 4.13. On their own k-mesh, these sums have 0.93 states per eV and atom at the Fermi level.", "The resistivity times λ is 7.80 × 10⁻¹⁶ Ω m² in the ab plane and 25.5 along c, with a harmonic mean of 10.1."]}, "run_times": {"this_property": ["r²SCAN single point with band energies, 8 runs (12 atoms, 486 k-points, spin-polarised): from 39 s (bands at 300 k-points) to 2.5 min (bands at 320 k-points) on 16 vCPUs, summing to 13 min.", "BoltzTraP2, band interpolation and Boltzmann transport, 4 runs (12 atoms): from 5 s (22 bands, 56 irreducible k-points) to 11 s (24 bands, 760 irreducible k-points) on 4 vCPUs (Intel Xeon), summing to 29 s.", "Together these used 3.5 vCPU-hours."]}}